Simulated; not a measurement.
{"formula": "Ag2NiGeS4", "space_group": "P1", "property": "magnetic ground state among collinear orders", "method": {"name": "r²SCAN", "program": "dft", "known_error": "On insulators without a U in our tests, it told rightly whether a magnet has a net moment or is an antiferromagnet in 124 of 135, missed measured ordered moments by 0.4 μB on average, and gave an order to 9 of 22 that really have none. Its competing phases and elements may have used any of our builds. Put on one zero, their energies agreed within 0.13 meV per atom in nine of ten, but about one magnetic run in fifty ended in another state."}, "notes": ["The moments are spins alone, and a site's is that within a sphere whose radius is about 0.4 of its atom's shortest bond.", "A label such as S2 counts that element's sites, in the structure's order."], "caution": "Some of these results are doubtful; see the notes after them.", "structure": {"cell": {"a": 5.552, "b": 5.744, "c": 6.432, "alpha": 65.47, "beta": 65.23, "gamma": 89.07}, "sites": [["Ag", "1a", 0, 0, 0], ["Ag", "1a", 0.2428, 0.7345, 0.5073], ["Ni", "1a", 0.4727, 0.5144, 0.9991], ["Ge", "1a", 0.7551, 0.2625, 0.4943], ["S", "1a", 0.1318, 0.166, 0.2567], ["S", "1a", 0.435, 0.9021, 0.732], ["S", "1a", 0.6397, 0.5945, 0.2348], ["S", "1a", 0.8254, 0.3792, 0.7589]], "relaxed_in": "r²SCAN", "starting_structure": "a calculated one from the Alexandria database"}, "values": {"magnetic_order": "antiferromagnetic", "kind_of_order_is_decided_in_this_method": true, "net_moment_μB_per_formula_unit": 0.0, "site_moments_μB": {"Ni": [1.33, -1.33], "S2": [0.05, -0.05], "S4": [0.08, -0.08], "S3": [0.07, -0.07]}, "list_of_orders_from_another_structure_or_filling": [{"order": "an order that has the ground state's share of opposed spins among its nearest pairs (spins opposed in half of the Ni–Ni pairs at 5.58 Å and half at 6.64 Å)", "energy_meV_per_magnetic_atom": -82}, {"order": "parallel spins", "energy_meV_per_magnetic_atom": 0}, {"order": "spins opposed in all of the Ni–Ni pairs at 5.58 Å and half at 6.64 Å", "energy_meV_per_magnetic_atom": 5.8}, {"order": "spins opposed in none of the Ni–Ni pairs at 5.58 Å and half at 6.64 Å", "energy_meV_per_magnetic_atom": 5.8}]}, "ground_state": {"method": "r²SCAN", "program": "dft", "energy_above_hull_meV_per_atom": 16}, "notes_on_the_results": {"notes": ["By their coarse meshes of k-points, the list's energies can be several meV off.", "The crystal's relaxation began in space group I-4 with 8 atoms in the primitive cell, and didn't keep that symmetry.", "Spins are opposed in all of the Ni–Ni pairs at 5.55 Å and in none at 5.74 Å. The spins form alternating (100) layers, 4.9 Å apart.", "This is the lowest state found from six collinear starts and from another calculation's result. The list's distances and energies, per Ni, are from rougher runs with fewer k-points, on the structure to which parallel spins first relaxed. With the two compared states relaxed and with the full k-points, this state lies 13.3 meV per Ni below parallel spins. The two may differ in their structure, moments or orbitals as well as their order, so that needn't be a coupling of the spins, and the lead may be smaller. The list leaves out further states. In the list, the states at 0 and +5.8 are metals.", "Parallel spins end 189 meV per Ni lower from a later start than from an earlier one, which may come from another structure, other moments or another filling of the orbitals.", "The list is from before parallel spins reached their lowest state, so its energies needn't measure the coupling of the ground state's spins.", "Without a U, the gap in r²SCAN of a compound with moments on an open d shell can be several times too narrow.", "The search for the ground state also went on from the structure and moments of another calculation of this crystal, which had ended lower than its usual starts, and whose times aren't counted here."]}}